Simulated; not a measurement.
{"title": "On MgF₂(110), SiCl(CH₃)₃ hands one Cl to one Mg atom, and leaves with one of the surface's halogen atoms", "sort": "barrier of a ligand exchange", "process": "A model of a step in thermal atomic layer etching. Materials and reagents are varied systematically, so this pair needn't be a known or workable etch.", "equation": "F* + SiCl(CH₃)₃ → Cl* + SiF(CH₃)₃", "notation": "A star marks what is bound to the surface. Each gas is the one written molecule, though some would condense or form dimers, as those of Al and Ga do strongly.", "surface": "MgF₂(110). The reacting atom is one of the top Mg atoms, chosen for its low coordination. It starts with 5 F as neighbours, of which no F is terminal. Only paths that hand the ligand to that atom were searched.", "series": [{"series": "On fluorides and fluorinated surfaces, SiCl(CH₃)₃ hands one Cl to a metal atom, and leaves with one of the surface's halogen atoms", "what_changes": "the surface", "here": "MgF₂(110)"}, {"series": "On the (110) face of a rutile difluoride, SiCl(CH₃)₃ hands one Cl to a metal atom, and leaves with one of the surface's halogen atoms", "what_changes": "the compound", "here": "MgF₂"}, {"series": "On MgF₂(110), a reagent hands one Cl to one Mg atom, and leaves with one of the surface's halogen atoms", "what_changes": "the reagent", "here": "SiCl(CH₃)₃"}, {"series": "On MgF₂(110), a compound of Si hands one Cl to one Mg atom, and leaves with one of the surface's halogen atoms", "what_changes": "the ligands that stay", "here": "SiCl(CH₃)₃"}, {"series": "On MgF₂(110), Si(CH₃)₃L hands one L to one Mg atom, and leaves with one of the surface's halogen atoms", "what_changes": "the ligand L", "here": "Cl"}], "method": {"slab": "The slab was cut from the crystal, at r²SCAN+rVV10's lattice, as a stoichiometric and nonpolar one whose ending the learned potential PET-MAD chose. Both its sides were relaxed in r²SCAN+rVV10 before its lowest atoms were held. For this record DFT relaxed all but the 40 held atoms of the slab's 144 (Mg₄₈F₉₆), in a periodic cell of 13.02 by 13.78 Å at 62° (1.58 nm²) that is 27.5 Å high.", "dft": "Plane-wave PAW DFT, with a cutoff of 570 eV (around which the plane waves fade out), the Γ point alone, Gaussian smearing of 0.02 eV and a dipole correction. Each gas is one molecule in a box, at the same cutoff. Structures were converged on r²SCAN+rVV10's own forces, to 0.03 eV/Å unless a doubt says otherwise, by our optimiser, in which a learned potential only chooses the next point. Each energy is then a single point with a search for lower electronic states, magnetic ones included. The values in HSE06-D3(BJ), rev-vdW-DF2, RPBE and ωB97M-V are such single points on r²SCAN+rVV10's structures, and not those methods' own minima or saddles. RPBE has no dispersion term, so can put a state that dispersion binds, as it does a large adsorbed molecule, far too high.", "search": "Paths were searched with the potential PET-MAD (PET-MAD-S 1.6, learned from r²SCAN without spin), with D3(BJ) added. From 16 choices of reacting atoms it relaxed 262 poses with the bonds half made, tried to climb from 41 of them to saddles, and drove the bonds from 20 other starts, and found 36 paths, repeats included. The choices were of these sorts: Si goes to a bridging F that isn't bonded to that Mg atom; Si goes to a bridging F of the same Mg atom. 3 of the lowest paths were then tried in DFT. The record gives one that runs downhill from the gas if there is one, and otherwise the lowest, preferring those without side reactions. Each saddle has a negative curvature in DFT, and was followed down on both sides. A lower path, or another reaction altogether, may exist. Any barrier between the gas and the path's start wasn't searched for in DFT. Where a path's products lie above its saddle, it was ranked mostly by their energy in the potential. The potential also searched for deeper bound states, from about 30 starts in which the ligand had already passed.", "zero_point_terms": "They are harmonic, from the vibrations of 14 atoms at and around the reacting bonds, with all the others held. None is given for a value whose free molecule isn't wholly among those atoms.", "warnings": "The optimiser's points go through the program's interface for dynamics, which can warn of a trajectory's energy whenever the search jumps to an unrelated structure. A real change of electronic state at a given structure shows against its single point, and is then listed as a doubt."}, "known_errors": ["This sort missed our check against the temperatures at which chlorosilanes begin to exchange Cl for F on fluoride powders, which tests only an order. Over 14 cases, the path's highest point over the free reagent in r²SCAN+rVV10 put 16 of 22 like pairs (73%) in the measured order, where the mark was 75% and chance gives 50%. No other reagent or sort of surface was tested. Si(CH₃)₄, which doesn't react, lay above SiCl₄ on 5 of the 5 fluorides that have both values, where the mark was 5 of 6. No single step's measured barrier was found.", "A search with twice the effort and another seed led DFT to a highest saddle or a product over 0.1 eV lower in 8 of 28 repeated cases (by up to 1.19 eV), and to another sort of outcome in 3. On bare oxides alone, it found a lower one in 4 of 7. A finer k-mesh changed 14 cases' energies by 0.003 eV on average (0.4% of their mean size), and by at most 0.01.", "Molecules and crystals passed our check of the changes between like cases, against measured or tabulated enthalpies, which include the vibrations that these energies lack. r²SCAN+rVV10's mean errors, with their shares of the enthalpies' mean size, were 0.17 eV (5%) for 19 sublimations of halides, 0.10 eV (9%) for 13 gaseous dimers and adducts, 0.31 eV (33%) for 9 gas reactions that each exchange two to four F for Cl (half of it from InF₃ alone) and 0.33 eV (35%) for 4 reactions that form gaseous acetylacetonates. In the first two groups its values mostly lie above the enthalpies. On r²SCAN+rVV10's structures the four shares were 4, 8, 50 and 52% in HSE06-D3(BJ); 11, 10, 39 and 46% in rev-vdW-DF2; 43, 42, 41 and 53% in RPBE; 4, 5, 35 and 24% in ωB97M-V.", "Energies are electronic ones, extrapolated to no smearing, with no zero-point, thermal or entropy terms and no spin–orbit coupling. They hold for this slab and coverage, and the slab's size wasn't varied for this case."], "reacting_bonds": {"site_and_mechanism": "Si goes to a bridging F that isn't bonded to that Mg atom", "bonds_to_form": ["Cl146–Mg47", "Si145–F133"], "bonds_to_break": ["Si145–Cl146"]}, "outcome": "One saddle was found on the path. Off this path, a larger rise is the leaving molecule's desorption (with any later settling of the surface), after the exchange, from the most strongly bound state that a separate search found.", "values": [{"quantity": "barrier", "definition": "The energy of the saddle less that of the adsorbed complex. The path itself starts 0.20 eV above the latter, and no barrier between those two was calculated.", "eV": {"r²SCAN+rVV10": 0.96, "HSE06-D3(BJ)": 0.99, "rev-vdW-DF2": 0.9, "RPBE": 1.0, "ωB97M-V": 0.94}, "agreement": "The slab's 4 methods with dispersion span 0.09 eV, or 9% of r²SCAN+rVV10's value.", "zero_point_term_to_add_eV": {"r²SCAN+rVV10": -0.02}}, {"quantity": "saddle's energy from the gas", "definition": "The energy of the saddle less that of the reactants apart. It's negative where the saddle lies below the gas's level.", "eV": {"r²SCAN+rVV10": -0.07, "HSE06-D3(BJ)": -0.1, "rev-vdW-DF2": 0.05, "RPBE": 1.01, "ωB97M-V": -0.08}, "agreement": "The slab's 4 methods with dispersion disagree on the sign, and span 0.15 eV. RPBE, without dispersion, has the opposite sign to r²SCAN+rVV10."}, {"quantity": "reverse barrier", "definition": "The energy of the saddle less that of the path's end.", "eV": {"r²SCAN+rVV10": 0.62, "HSE06-D3(BJ)": 0.64, "rev-vdW-DF2": 0.5, "RPBE": 0.43, "ωB97M-V": 0.63}, "agreement": "The slab's 4 methods with dispersion span 0.14 eV, or 23% of r²SCAN+rVV10's value.", "zero_point_term_to_add_eV": {"r²SCAN+rVV10": -0.01}}, {"quantity": "adsorption energy", "definition": "The energy of the adsorbed complex less that of the reactants apart. It's negative where the gas binds, before it reacts. Only places near the reacting sites were searched.", "eV": {"r²SCAN+rVV10": -1.03, "HSE06-D3(BJ)": -1.09, "rev-vdW-DF2": -0.86, "RPBE": 0.01, "ωB97M-V": -1.02}, "agreement": "The slab's 4 methods with dispersion agree on the sign, and span 0.23 eV, or 22% of r²SCAN+rVV10's value."}, {"quantity": "reaction energy", "definition": "The energy of the products apart less that of the reactants apart. It's negative where the step releases energy. The surface after was relaxed from this path's end, and may not be in its lowest form.", "eV": {"r²SCAN+rVV10": -0.05, "HSE06-D3(BJ)": -0.07, "rev-vdW-DF2": 0.06, "RPBE": 0.18, "ωB97M-V": -0.06}, "agreement": "The slab's 4 methods with dispersion disagree on the sign, and span 0.13 eV. RPBE, without dispersion, has the opposite sign to r²SCAN+rVV10."}, {"quantity": "reaction energy before anything leaves", "definition": "The energy of the path's end less that of the reactants apart.", "eV": {"r²SCAN+rVV10": -0.69, "HSE06-D3(BJ)": -0.74, "rev-vdW-DF2": -0.45, "RPBE": 0.58, "ωB97M-V": -0.71}, "agreement": "The slab's 4 methods with dispersion agree on the sign, and span 0.29 eV, or 42% of r²SCAN+rVV10's value. RPBE, without dispersion, has the opposite sign to r²SCAN+rVV10."}, {"quantity": "desorption energy of what leaves", "definition": "The energy of the products apart less that of the path's end. It includes the surface's relaxation afterwards, and no barrier to it was searched for.", "eV": {"r²SCAN+rVV10": 0.65, "HSE06-D3(BJ)": 0.67, "rev-vdW-DF2": 0.51, "RPBE": -0.4, "ωB97M-V": 0.65}, "agreement": "The slab's 4 methods with dispersion agree on the sign, and span 0.16 eV, or 25% of r²SCAN+rVV10's value. RPBE, without dispersion, has the opposite sign to r²SCAN+rVV10."}, {"quantity": "energy of the deepest bound state that a separate search found", "definition": "From the reactants apart. The potential proposed it, and DFT relaxed it. The way into it wasn't calculated. In it the exchange is done, and the molecule that is to leave is still adsorbed. It has the bonds Mg34–Cl146 2.40, Mg36–Cl146 2.41, Mg46–F133 2.00, F133–Si145 1.66, Si145–C147 1.86, Si145–C151 1.84 and Si145–C155 1.84 Å.", "eV": {"r²SCAN+rVV10": -1.46, "HSE06-D3(BJ)": -1.49, "rev-vdW-DF2": -1.15, "RPBE": -0.16, "ωB97M-V": -1.44}, "agreement": "The slab's 4 methods with dispersion agree on the sign, and span 0.34 eV, or 23% of r²SCAN+rVV10's value. RPBE, without dispersion, has the same sign as r²SCAN+rVV10."}, {"quantity": "rise from that state", "definition": "The energy of the leaving gas and the surface after the step, less that state's. It is the leaving molecule's desorption (with any later settling of the surface), after the exchange, from the most strongly bound state that a separate search found. It matters only if the molecule reaches that state. The other values count from the path's own states.", "eV": {"r²SCAN+rVV10": 1.41, "HSE06-D3(BJ)": 1.42, "rev-vdW-DF2": 1.21, "RPBE": 0.34, "ωB97M-V": 1.38}, "agreement": "The slab's 4 methods with dispersion span 0.21 eV, or 15% of r²SCAN+rVV10's value."}], "notes": ["Once the gas had left, the ligand moved to another atom, from Mg47 to Mg34 and Mg36.", "No rate is given, since the barrier or the vibrations that were calculated don't support one."], "states": {"about": "All of these are r²SCAN+rVV10's, unless a key names another method. An atom's number is its place in the cell, and a bonded neighbour is any atom within about 1.3 times the sum of the covalent radii, which at a saddle can be a mere contact. Energies count from the surface before the step, with any arriving gas far away. An imaginary wavenumber is from DFT's curvature along a direction that the optimiser's model gave, so its size is a lower limit. A slab's gap and edges are those of the whole thin slab at its k-points, surface states and underside included, so they aren't the material's own. Where a molecule has no bound empty level, its LUMO is a state of its box. The dipole is the whole cell's, and is positive where its positive end is on top.", "in_order": [{"state": "the surface before the step", "is": "a minimum", "bonded_neighbours_Å": {"Mg47": "F111 1.91, F96 1.96, F128 1.96, F121 1.96, F118 1.96", "F133": "Mg34 1.90, Mg36 1.90"}, "bader_charges_e": {"Mg47": 1.8, "F133": -0.89}, "gap_eV": {"r²SCAN+rVV10": 6.8, "HSE06-D3(BJ)": 8.13}, "band_edges_from_the_vacuum_eV": {"r²SCAN+rVV10": {"highest_filled": -9.2, "lowest_empty": -2.39}, "HSE06-D3(BJ)": {"highest_filled": -10.34, "lowest_empty": -2.21}}, "dipole_e_Å": 0.0}, {"state": "the arriving gas", "is": "a molecule of SiC₃H₉Cl", "lengths_Å": {"Si145–Cl146": 2.08}, "bonded_neighbours_Å": {"Si145": "C151 1.86, C147 1.86, C155 1.86, Cl146 2.08", "Cl146": "Si145 2.08"}, "bader_charges_e": {"Si145": 2.96, "Cl146": -0.81}, "homo_lumo_gap_eV": {"r²SCAN+rVV10": 7.08, "HSE06-D3(BJ)": 7.34}}, {"state": "the adsorbed complex", "is": "a minimum off the path, the lowest that was found with the gas whole, which may lie at another site", "energy_eV": -1.03, "lengths_Å": {"Si145–Cl146": 2.13, "Cl146–Mg47": 2.59, "H150–Mg48": 2.3}, "bonded_neighbours_Å": {"Mg47": "F111 1.96, F121 1.98, F96 1.98, F128 1.98, F118 1.98, Cl146 2.59", "Mg48": "F114 1.92, F96 1.96, F121 1.96, F99 1.97, F124 1.98", "Si145": "C155 1.84, C151 1.85, C147 1.86, Cl146 2.13", "Cl146": "Si145 2.13, Mg47 2.59", "H150": "C147 1.10"}, "bader_charges_e": {"Mg47": 1.79, "Mg48": 1.79, "Si145": 2.94, "Cl146": -0.8, "H150": 0.03, "sum over the atoms from the gas": 0.04}, "gap_eV": {"r²SCAN+rVV10": 6.14, "HSE06-D3(BJ)": 6.96}, "dipole_e_Å": 0.71}, {"state": "the path's start", "is": "a minimum", "energy_eV": -0.83, "lengths_Å": {"Cl146–Mg47": 2.6, "Si145–F133": 3.63, "Si145–Cl146": 2.14}}, {"state": "the saddle", "is": "a saddle", "energy_eV": -0.07, "lengths_Å": {"Cl146–Mg47": 2.46, "Si145–F133": 2.18, "Si145–Cl146": 2.4}, "angles_deg": {"Si145–Cl146–Mg47": 125, "Cl146–Si145–F133": 76}, "imaginary_wavenumber_per_cm": 124, "bonded_neighbours_Å": {"Mg47": "F96 1.99, F128 2.00, F111 2.00, F118 2.00, F121 2.01, Cl146 2.46", "F133": "Mg34 1.99, Mg36 1.99, Si145 2.18", "Si145": "C151 1.85, C147 1.87, C155 1.88, F133 2.18, Cl146 2.40", "Cl146": "Si145 2.40, Mg47 2.46"}, "bader_charges_e": {"Mg47": 1.79, "F133": -0.89, "Si145": 2.9, "Cl146": -0.78}, "gap_eV": {"r²SCAN+rVV10": 5.24, "HSE06-D3(BJ)": 6.03}, "dipole_e_Å": 0.33}, {"state": "the path's end", "is": "a minimum", "energy_eV": -0.69, "lengths_Å": {"Cl146–Mg47": 2.32, "Si145–F133": 1.72, "Si145–Cl146": 3.66}, "bonded_neighbours_Å": {"Mg47": "F96 2.00, F128 2.00, F121 2.05, F118 2.05, F111 2.07, Cl146 2.32", "F133": "Si145 1.72, Mg34 2.18, Mg36 2.19", "Si145": "F133 1.72, C151 1.84, C147 1.84, C155 1.87", "Cl146": "Mg47 2.32"}, "bader_charges_e": {"Mg47": 1.78, "F133": -0.92, "Si145": 3.02, "Cl146": -0.85}, "gap_eV": {"r²SCAN+rVV10": 4.38, "HSE06-D3(BJ)": 5.19}, "dipole_e_Å": 0.28}, {"state": "the surface after the step", "is": "a minimum", "lengths_Å": {"Cl146–Mg47": 3.81}, "bonded_neighbours_Å": {"Mg47": "F111 1.92, F128 1.96, F96 1.96, F118 1.97, F121 1.97", "Cl146": "Mg36 2.39, Mg34 2.39"}, "bader_charges_e": {"Mg47": 1.8, "Cl146": -0.84}, "gap_eV": {"r²SCAN+rVV10": 5.31, "HSE06-D3(BJ)": 6.14}, "band_edges_from_the_vacuum_eV": {"r²SCAN+rVV10": {"highest_filled": -7.89, "lowest_empty": -2.58}, "HSE06-D3(BJ)": {"highest_filled": -8.53, "lowest_empty": -2.39}}, "dipole_e_Å": -0.17, "other_bonds_since_the_reactants": "Mg34–Cl146 and Mg36–Cl146 formed"}, {"state": "the leaving gas", "is": "a molecule of SiC₃H₉F", "lengths_Å": {"Si145–F133": 1.61}, "bonded_neighbours_Å": {"F133": "Si145 1.61", "Si145": "F133 1.61, C151 1.86, C155 1.86, C147 1.86"}, "bader_charges_e": {"F133": -0.88, "Si145": 3.06}, "homo_lumo_gap_eV": {"r²SCAN+rVV10": 7.31, "HSE06-D3(BJ)": 7.63}}]}, "structures": {"about": "Positions in Å of the reacting groups and the atoms that hold them, with the vacuum along +z. The minima and saddles are r²SCAN+rVV10's. The slab is periodic in its plane, so two bonded atoms may be printed a cell apart.", "the path's start": "Mg34 6.50 1.52 13.90; Mg36 6.50 4.55 13.90; Mg47 3.25 3.04 13.84; F96 2.00 4.58 13.81; F111 3.27 3.03 11.86; F118 4.49 1.49 13.89; F121 4.49 4.58 13.87; F128 2.00 1.50 13.83; F133 6.49 3.03 15.06; Si145 4.34 2.97 17.99; Cl146 2.90 3.14 16.41; C147 3.26 3.04 19.50; H148 2.51 2.24 19.49; H149 3.87 2.92 20.40; H150 2.74 3.99 19.57; C151 5.17 1.33 17.79; H152 4.44 0.52 17.82; H153 5.73 1.26 16.86; H154 5.86 1.18 18.62; C155 5.47 4.43 17.88; H156 6.17 4.41 18.72; H157 6.04 4.42 16.95; H158 4.92 5.37 17.93", "the saddle": "Mg34 6.52 1.49 13.85; Mg36 6.51 4.58 13.80; Mg47 3.32 3.05 13.85; F96 2.04 4.57 13.86; F111 3.24 3.02 11.86; F118 4.54 1.46 13.75; F121 4.55 4.61 13.61; F128 2.05 1.51 13.91; F133 6.34 3.05 15.07; Si145 6.01 3.33 17.20; Cl146 3.82 3.37 16.24; C147 5.42 4.68 18.35; H148 4.43 4.49 18.76; H149 6.15 4.79 19.16; H150 5.39 5.63 17.81; C151 5.85 1.59 17.82; H152 4.87 1.41 18.25; H153 6.02 0.87 17.02; H154 6.61 1.42 18.58; C155 7.84 3.73 17.04; H156 8.24 3.82 18.06; H157 8.39 2.94 16.52; H158 8.00 4.69 16.54", "the path's end": "Mg34 6.51 1.43 13.77; Mg36 6.51 4.64 13.77; Mg47 3.25 3.04 13.95; F96 2.00 4.59 13.81; F111 3.26 3.04 11.89; F118 4.56 1.48 13.74; F121 4.56 4.60 13.74; F128 2.00 1.48 13.81; F133 6.64 3.04 15.25; Si145 7.13 3.03 16.90; Cl146 3.53 3.03 16.25; C147 6.50 4.57 17.68; H148 5.41 4.58 17.66; H149 6.83 4.58 18.73; H150 6.87 5.48 17.19; C151 6.51 1.49 17.68; H152 5.42 1.48 17.65; H153 6.88 0.59 17.19; H154 6.83 1.49 18.73; C155 8.99 3.04 16.72; H156 9.46 3.03 17.71; H157 9.36 2.14 16.22; H158 9.36 3.94 16.23", "the deeper bound state": "Mg34 6.50 1.45 13.92; Mg36 6.51 4.62 13.93; Mg46 3.26 0.00 13.79; Mg47 3.27 3.04 13.71; F96 2.04 4.56 13.92; F111 3.25 3.06 11.80; F118 4.51 1.54 13.79; F121 4.50 4.58 13.87; F128 2.02 1.56 13.84; F133 3.28 -0.03 15.79; Si145 3.29 -1.00 17.14; Cl146 6.50 3.03 15.73; C147 3.28 -2.74 16.48; H148 4.20 -2.95 15.92; H149 3.28 -3.46 17.31; H150 2.35 -2.94 15.93; C151 4.87 -0.58 18.00; H152 5.71 -0.75 17.32; H153 4.88 0.47 18.30; H154 5.01 -1.20 18.89; C155 1.73 -0.58 18.02; H156 0.88 -0.70 17.34; H157 1.58 -1.23 18.88; H158 1.74 0.45 18.37"}, "run_times": ["search for a molecule's low forms with the learned potential OrbMol-v2, 2 runs (14 atoms): 22 to 32 s each on 8 vCPUs (AMD EPYC).", "search for the step's paths with the learned potential PET-MAD and D3(BJ) (158 atoms): 6,109 s on 16 vCPUs (Intel Xeon).", "r²SCAN+rVV10 relaxation, with the learned potential PET-MAD choosing the steps, 12 runs (144 to 158 atoms): 34 to 420 s each on 16 vCPUs (AMD EPYC, Intel Xeon).", "r²SCAN+rVV10 single point, with a search for lower electronic states, 15 runs (144 to 158 atoms): 64 to 283 s each on 16 vCPUs (AMD EPYC, Intel Xeon, Intel Xeon 6975P-C, Intel Xeon Platinum 8259CL, Intel Xeon Platinum 8488C).", "r²SCAN+rVV10 relaxation of a molecule in the DFT code, with the learned potential PET-MAD choosing the steps, 3 runs (14 atoms): 24 to 246 s each on 8 vCPUs (AMD EPYC, Intel Xeon).", "r²SCAN+rVV10 single point of a molecule in the DFT code, with a search for lower electronic states, 5 runs (14 atoms): 28 to 282 s each on 8 vCPUs (AMD EPYC, Intel Xeon).", "r²SCAN+rVV10 search for saddles and their ends in the DFT code, with the learned potential PET-MAD choosing the steps (158 atoms): 2,342 s on 16 vCPUs (Intel Xeon).", "rev-vdW-DF2 single point of a molecule in the DFT code, with a search for lower electronic states, 4 runs (14 atoms): 20 to 47 s each on 8 vCPUs (AMD EPYC, Intel Xeon).", "RPBE single point of a molecule in the DFT code, with a search for lower electronic states, 4 runs (14 atoms): 9 to 30 s each on 8 vCPUs (AMD EPYC).", "HSE06-D3(BJ) single point of a molecule in the DFT code, with a search for lower electronic states, 4 runs (14 atoms): 31 to 60 s each on 8 vCPUs (AMD EPYC).", "ωB97M-V single point of a molecule in the DFT code, with a search for lower electronic states, 2 runs (14 atoms): 86 to 158 s each on 8 vCPUs (AMD EPYC).", "rev-vdW-DF2 single point, with a search for lower electronic states, 4 runs (144 to 158 atoms): 40 to 191 s each on 16 vCPUs (AMD EPYC, Intel Xeon, Intel Xeon 6975P-C).", "RPBE single point, with a search for lower electronic states, 4 runs (144 to 158 atoms): 31 to 87 s each on 16 vCPUs (AMD EPYC, Intel Xeon).", "HSE06-D3(BJ) single point, with a search for lower electronic states, 2 runs (144 atoms): 271 to 545 s each on 16 vCPUs (AMD EPYC, Intel Xeon).", "ωB97M-V single point, with a search for lower electronic states, 2 runs (144 atoms): 1,179 to 1,637 s each on 16 vCPUs (AMD EPYC, Intel Xeon).", "rev-vdW-DF2 single points on 4 structures in the DFT code, with a search for lower electronic states (158 atoms): 359 s on 16 vCPUs (Intel Xeon 6975P-C).", "RPBE single points on 4 structures in the DFT code, with a search for lower electronic states (158 atoms): 222 s on 16 vCPUs (AMD EPYC).", "HSE06-D3(BJ) single points on 4 structures in the DFT code, with a search for lower electronic states (158 atoms): 94 s on one H100.", "ωB97M-V single points on 4 structures in the DFT code, with a search for lower electronic states (158 atoms): 162 s on one H100.", "r²SCAN+rVV10 force constants by finite differences in the DFT code, 5 runs (144 to 158 atoms): 638 to 2,085 s each on 16 vCPUs (AMD EPYC, Intel Xeon, Intel Xeon 6975P-C).", "r²SCAN+rVV10 force constants by finite differences in the DFT code, 2 runs (14 atoms): 128 to 211 s each on 8 vCPUs (AMD EPYC).", "search for bound states with the learned potential PET-MAD and D3(BJ) (158 atoms): 339 s on 16 vCPUs (AMD EPYC).", "HSE06-D3(BJ) single point, with a search for lower electronic states, 2 runs (144 to 158 atoms): 17 to 22 s each on one H100.", "ωB97M-V single point, with a search for lower electronic states (158 atoms): 39 s on one H100.", "ωB97M-V single point, with a search for lower electronic states (144 atoms): 32 s on one H200.", "search for low forms with the learned potential PET-MAD and D3(BJ) (144 atoms): 1,220 s on 16 vCPUs (AMD EPYC).", "r²SCAN+rVV10 relaxation of a molecule in the DFT code, with the learned potential OrbMol-v2 choosing the steps, 2 runs (14 atoms): 19 to 33 s each on 16 vCPUs (AMD EPYC).", "a run of the DFT code that needed more memory, 2 runs (14 atoms): 55 to 87 s each on 8 vCPUs (AMD EPYC).", "ωB97M-V single point of a molecule in the DFT code, with a search for lower electronic states, 2 runs (14 atoms): 18 to 19 s each on one H200."]}